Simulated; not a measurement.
{"formula": "Ce4PaO10", "space_group": "I4/m", "property": "band gap", "method": {"name": "HSE06, without phonons or spin–orbit coupling", "program": "dft", "known_error": "We have no test on such magnets, and in our tests on 44 magnetic insulators of 3d metals HSE06 missed the measured gap by 0.7 eV on average."}, "notes": ["Spin–orbit coupling, which is left out, may narrow this gap, as it does those of UO₃'s forms by 0.4 to 1.0 eV (Wei et al., 2025).", "Without it, HSE06's gaps for four of those are 0.3 to 1.3 eV wider than the measured ones.", "HSE06 with spin–orbit coupling isn't set up here for magnets.", "Coordinates of k are in the reciprocal axes of the conventional cell.", "The remaining notes are on the crystal's structure and ground state.", "Few compounds of Pa have been made, so a missing competing phase is likelier than usual.", "r²SCAN leaves the 4f electron of trivalent Ce at the Fermi level, which can make an insulator a metal. A partly filled 4f shell has several states in r²SCAN, and a calculation can end in one that is up to 0.1 eV per atom above the lowest.", "Without a U, r²SCAN can turn an insulating oxide or halide with moments into a metal.", "r²SCAN can give a metal moments that are too large, or that the real one lacks, and can choose the wrong order."], "caution": "Some of these results are doubtful; see the notes after them.", "values": {"band_gap_eV": 0.25, "gap_type": "direct", "valence_top_at": "zone-boundary point k = (0.5, 0.5, 0)", "conduction_bottom_at": "zone-boundary point k = (0.5, 0.5, 0)", "least_direct_gap_eV": 0.25, "band_gap_with_spin_orbit_eV": null, "sizes_of_the_largest_moments_within_atomic_spheres_μB": {"Ce": 0.47}}, "structure": {"cell": {"a": 8.617, "c": 5.453}, "sites": [["Ce", "8h", 0.1989, 0.401, 0], ["Pa", "2a", 0, 0, 0], ["O", "4d", 0, 0.5, 0.25], ["O", "16i", 0.0985, 0.1943, 0.2435]], "relaxed_in": "r²SCAN", "starting_structure": "a calculated one from the Alexandria database"}, "ground_state": {"method": "r²SCAN", "program": "dft", "energy_above_hull_meV_per_atom": 0, "band_gap_eV": 0.0, "band_gap_with_spin_orbit_eV": 0.0, "magnetic_order": "ferromagnetic", "kind_of_order_is_decided_in_this_method": false}, "notes_on_the_results": {"notes": ["Both edges belong to the majority spin.", "HSE06's state is the lower of two that were found with the d or f orbitals filled differently, by 10 meV per atom.", "The remaining notes are on the crystal's structure and ground state.", "The magnetic order is undecided, since the lowest states are too close to rank with confidence.", "The ground state's Fermi level lies about 0.1 eV above a gap of about 2.3 eV, with 1 electron between them for every 15 atoms."]}, "run_times": {"this_property": ["HSE06 single point with band energies (15 atoms, 5×5×5 k-mesh, bands at 9 k-points, spin-polarised): 12 min on 16 vCPUs (Intel Xeon).", "HSE06 single point with band energies, 2 runs (15 atoms, 5×5×5 k-mesh, spin-polarised): 9.2 min (bands at 8 k-points) and 9.3 min (bands at 9 k-points) on 32 vCPUs (Intel Xeon).", "PBEsol+U single point, 2 runs (15 atoms, 3×3×3 k-mesh, spin-polarised): 20 s each on 4 vCPUs (Intel Xeon).", "PBEsol+U search for the lowest filling of the orbitals (15 atoms, 3×3×3 k-mesh, spin-polarised, light settings): 4.9 min on 4 vCPUs (Intel Xeon).", "Together these used 14 vCPU-hours."]}}